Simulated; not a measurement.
{"formula": "SnSbO2Br", "space_group": "Cmcm", "property": "Mössbauer parameters", "of": {"nucleus": "121Sb"}, "method": {"name": "r²SCAN", "program": "dft", "known_error": "In our tests its isomer shifts missed 16 measured ones by 0.5 mm/s on average, and its quadrupole couplings missed 83 measured ones of various elements, three of them Sb's, by 10% in the median."}, "notes": ["The parameters are for atoms at rest. Velocities are for the γ ray of 37.13 keV. The coupling is eQVzz, for the ground level's tabulated quadrupole moment Q of −543 mb (Stone, IAEA, INDC(NDS)-0833, 2021).", "The isomer shift is against InSb, from the density at the nucleus by a straight line that is fitted to the measured shifts of 16 sites. In our tests that line put InSb itself at +0.47 mm/s, and not at zero. How well it ranks similar crystals hasn't been tested.", "Spin–orbit coupling is left out, which can move the gradients at and beside Sn and Sb. In our tests it moved some heavy elements' by next to nothing, and Bi's in Bi₂Se₃ by over half.", "The remaining notes are on the crystal's structure and ground state.", "The gap in r²SCAN is typically 20 to 30% too narrow, by our tests."], "values": {"sites": {"Sb": {"isomer_shift_mm_per_s": -5.76, "quadrupole_coupling_mm_per_s": 10.58, "Vzz_1e21_V_per_m2": -24.1, "asymmetry": 0.14, "Vzz_axis": "along b"}}}, "structure": {"cell": {"a": 5.561, "b": 12.684, "c": 5.471}, "sites": [["Sn", "4c", 0, 0.1035, 0.25], ["Sb", "4c", 0, 0.4195, 0.25], ["O", "8e", 0.2678, 0, 0], ["Br", "4c", 0, 0.7558, 0.25]], "relaxed_in": "r²SCAN", "starting_structure": "a calculated one from the Alexandria database"}, "ground_state": {"method": "r²SCAN", "program": "dft", "energy_above_hull_meV_per_atom": 81, "magnetic_order": "none"}, "notes_on_the_results": {"notes": ["By Löwdin's projections, Sb's valence shell holds 1.76 s and 1.88 p electrons, of which the p orbital along the axis of Vzz holds 0.80 electrons, and the two across it 0.54 each on average. These counts move charge from anions to cations, so they compare only between sites with like neighbours, and to about 0.03 electron. In our tests such counts followed large changes of a gradient, but not always those of about 10%. In a few test crystals an s electron was worth about −19 mm/s of shift, and a p electron +1."]}, "run_times": {"this_property": ["r²SCAN single point with electric field gradients (10 atoms, 200 k-points): 16 s on 4 vCPUs (Intel Xeon).", "r²SCAN single point (10 atoms, 200 k-points): 17 s on 4 vCPUs (Intel Xeon).", "Together these used 2.2 vCPU-minutes."]}}